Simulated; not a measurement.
{"formula": "CuAgAl", "space_group": "I4mm", "property": "orbital make-up of the electronic states", "method": {"name": "r²SCAN, with Löwdin's projections of the states", "program": "our DFT code", "known_error": "In our tests on 61 crystals, our DFT code and VASP agreed within 0.05 eV on a centre and 1 point on a share nine times in ten, but another choice of orbitals often changes a share by 10 to 60% of itself, and typically moves a centre by 0.1 eV, or by 0.3 for an early metal's d and 0.7 for a metal's p."}, "notes": ["Our DFT code projects the states on free atoms' orbitals, made orthogonal by Löwdin's method, and our own script averages over energy, so counts and shares are approximate.", "A shell's centre is the mean energy of the middle 80% of its filled states, over all its element's atoms, and its marks are the means around their 10% and 90% points. Its count includes its share of the bonds, so a formally empty shell has one too.", "Energies are from the Fermi level, and states are counted down to −12 eV, or −17 for Al 3p. A shell may have gaps between its marks, so its centre is a mean and needn't be a level. Weight in a distant band can pull a mark far out, and the centre too.", "Densities of states are of both spins, and are converged to about 5%, except beside narrow peaks and in dips. Those at the Fermi level are averaged over about 0.1 eV, so beside a steep edge they take in its tail."], "caution": "Some of these results are doubtful; see the notes after them.", "structure": {"cell": {"a": 3.125, "c": 8.796}, "sites": [["Cu", "2a", 0, 0, 0], ["Ag", "2a", 0, 0, 0.3219], ["Al", "2a", 0, 0, 0.6417]], "relaxed_in": "r²SCAN", "starting_structure": "a calculated one from the Alexandria database"}, "values": {"filled_shells": {"Cu 3d": {"electrons_per_atom": 9.8, "centre_eV": -3.59, "lower_mark_eV": -4.9, "upper_mark_eV": -2.8}, "Ag 4d": {"electrons_per_atom": 9.8, "centre_eV": -5.91, "lower_mark_eV": -7.0, "upper_mark_eV": -4.1}, "Al 3p": {"electrons_per_atom": 2.7, "centre_eV": -4.19, "lower_mark_eV": -8.0, "upper_mark_eV": -0.9}}, "states_at_the_fermi_level_per_eV_per_atom": 0.2, "mean_states_per_eV_per_atom_in_ranges_from_the_fermi_level": {"−1.5 to 0 eV": 0.26, "−0.3 to 0 eV": 0.21, "0 to 0.3 eV": 0.22, "0 to 1.5 eV": 0.2}, "shares_at_the_fermi_level_percent": {"Al 3p": 44, "Cu 3d": 9, "Ag 4d": 7, "the rest": 40}, "states_at_the_fermi_level_per_eV_per_atom_of_its_element": {"Cu 3d": 0.055, "Ag 4d": 0.04, "Al 3p": 0.27}}, "ground_state": {"method": "r²SCAN", "program": "our DFT code", "energy_above_hull_meV_per_atom": 74, "magnetic_order": "none"}, "notes_on_the_results": {"notes": ["Within 1.5 eV of the Fermi level the density of states, per eV and atom and averaged over about 0.1 eV, is highest (0.33) at the lower end of that range. Within 1.5 eV of the Fermi level it is lowest (0.16) at +0.85 eV.", "The rest of the states lies in shells that aren't named, such as most elements' outer s, or in no orbital, as between the atoms. At the Fermi level it is so large that the named shells are a poor description. Most metals' empty p shells aren't projected on, so their neighbours' counts and shares take in part of that weight.", "The remaining notes are on the crystal's structure and ground state.", "The crystal's relaxation began in space group Imm2 with 3 atoms in the primitive cell, and ended within 0.03 Å of the higher symmetry of space group I4mm."]}, "run_times": {"this_property": ["Our DFT code, r²SCAN single point with density of states (3 atoms, 12×12×12 k-mesh, 22×22×22 k-mesh for the density of states): 62 s on 4 vCPUs (AMD EPYC)."]}}